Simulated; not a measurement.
{"material": "amorphous La₀.₆B₀.₄O₁.₅ on GaN", "family": "amorphous insulators on GaN and silicon carbide", "design": {"channel": "GaN", "host": "La", "guest": "B", "share": 0.4, "nitrogen": 0}, "what": "one cell of amorphous La₀.₆B₀.₄O₁.₅", "formula": "La24B16O60", "method": "Quenched from the melt with the learned potential PET-MAD, which also gave the vibrations, and relaxed with its cell in r²SCAN (our DFT code). The gap with vibrations is from one snapshot, so its difference from the gap at rest is noisy. A gap is at Γ. It passes over one filled level for every 20 anions, and up to as many empty ones that are spread over fewer than ten atoms. The optical permittivity is from r²SCAN in VASP.", "check_against_measurements": {"summary": "Barriers for holes were compared with 18 photoemission values from three groups, mostly of simple oxides on GaN. A change of insulator within one group's values was 0.63 eV off, against 1.03 eV for predicting no change, but among the metal oxides alone it was hardly better than predicting no change. Barriers for electrons failed the same check (1.6 eV off, no better than no change), and oxynitrides, the interface's own dipole and the other properties are unchecked.", "properties": {"barrier for holes": {"bar": "missed, with an error in a change of 0.63 eV, where 0.5 was allowed and predicting no change gives 1.03", "least_change_taken_as_resolved": "0.65 eV"}}, "failed": {"barrier for electrons": "an error in a change of 1.63 eV, against a bar of 0.50 and 1.60 for predicting no change"}}, "known_limit": "Against 12 measured cases on GaN and SiC, ten of this method's conduction edges were within about 0.8 eV, as often high as low. MgO's was about 3 eV too low, and that of an oxide of Al and Ti 1.5 eV too high. So a change in the barrier for electrons between insulators was no better than predicting none.", "caveats": ["By our own rule, a cell is partly crystallised if its cations' strongest Bragg peak is over half a perfect crystal's. Glassy ones have 0.15 to 0.4 of it, and some lie between.", "The hybrid's gaps of these glasses can miss those of real films by about 2 eV either way. Silica's is 9.9 eV against a measured 8.9 (Afanas'ev and Stesmans, 2000), and MgO's barriers on GaN are 2.3 eV for holes and 0.1 for electrons, against a measured 1.2 and 2.8 (Supardan and colleagues, 2019)."], "quench_ps": 14.4, "partly_crystallised": false, "density_g_cm3": 5.293, "optical_permittivity_zz": 3.556, "gap_ev": {"r2scan": 4.671, "hse06": 5.859, "dielectric_dependent_pbe0": 6.911, "dielectric_dependent_pbe0_with_vibrations": 6.406}, "cations": {"B": {"anions_around": 3.0, "median_bond_angstrom": 1.376}, "La": {"anions_around": 7.667, "median_bond_angstrom": 2.537}}, "largest_force_left_ev_angstrom": 0.029, "structure_from_learned_potential": {"lattice_angstrom": [[11.34, 0.0, 0.0], [0.0, 11.34, 0.0], [0.0, 0.0, 11.34]], "sites_fractional": [["B", 0.9321, 0.0373, 0.489], ["O", 0.0138, 0.3803, 0.3455], ["O", 0.8207, 0.578, 0.7917], ["La", 0.5271, 0.3596, 0.4728], ["B", 0.8218, 0.6215, 0.6797], ["La", 0.4603, 0.1929, 0.0954], ["La", 0.5994, 0.0387, 0.4216], ["La", 0.9308, 0.5833, 0.4133], ["O", 0.5213, 0.8057, 0.0146], ["O", 0.046, 0.3, 0.7691], ["O", 0.0007, 0.8995, 0.7002], ["La", 0.1608, 0.9635, 0.5723], ["O", 0.9974, 0.1191, 0.5486], ["La", 0.7686, 0.0884, 0.0147], ["O", 0.2309, 0.0718, 0.768], ["La", 0.2051, 0.406, 0.4075], ["La", 0.1255, 0.7076, 0.1335], ["O", 0.9796, 0.9321, 0.4502], ["B", 0.0359, 0.3553, 0.6598], ["La", 0.9939, 0.0904, 0.8073], ["O", 0.2701, 0.061, 0.4295], ["O", 0.0061, 0.8897, 0.1176], ["La", 0.2718, 0.3588, 0.7674], ["O", 0.139, 0.3806, 0.6031], ["La", 0.3213, 0.9187, 0.2749], ["B", 0.3331, 0.7316, 0.6629], ["O", 0.2123, 0.8128, 0.4347], ["O", 0.3896, 0.4722, 0.3282], ["La", 0.8206, 0.8533, 0.6115], ["B", 0.6017, 0.8992, 0.7196], ["B", 0.2075, 0.0762, 0.0715], ["O", 0.926, 0.3855, 0.6203], ["La", 0.4523, 0.6174, 0.0966], ["O", 0.307, 0.0069, 0.0674], ["B", 0.7029, 0.6761, 0.2719], ["B", 0.2229, 0.6999, 0.4728], ["O", 0.2832, 0.3383, 0.2013], ["B", 0.2639, 0.1261, 0.8694], ["O", 0.7068, 0.881, 0.0792], ["O", 0.5543, 0.0145, 0.0251], ["B", 0.2909, 0.5844, 0.8822], ["O", 0.5928, 0.6278, 0.2702], ["O", 0.9175, 0.9383, 0.9348], ["O", 0.6007, 0.1873, 0.5588], ["O", 0.3447, 0.2544, 0.4514], ["La", 0.7025, 0.428, 0.1648], ["La", 0.8572, 0.2866, 0.448], ["O", 0.8121, 0.0488, 0.4745], ["O", 0.9704, 0.6402, 0.9838], ["O", 0.8456, 0.2293, 0.2219], ["O", 0.5313, 0.5302, 0.5591], ["O", 0.648, 0.2548, 0.045], ["La", 0.5456, 0.7069, 0.477], ["O", 0.5111, 0.9645, 0.7656], ["O", 0.4332, 0.718, 0.7248], ["La", 0.8685, 0.8753, 0.2636], ["B", 0.0126, 0.8998, 0.9975], ["O", 0.2435, 0.8042, 0.7048], ["O", 0.3815, 0.5049, 0.8971], ["O", 0.7727, 0.4542, 0.3727], ["O", 0.7224, 0.6551, 0.6219], ["O", 0.4242, 0.1237, 0.3035], ["O", 0.7416, 0.7404, 0.373], ["O", 0.3128, 0.7304, 0.1946], ["O", 0.3679, 0.1848, 0.8862], ["O", 0.9392, 0.2079, 0.9818], ["La", 0.0402, 0.2868, 0.1384], ["O", 0.6669, 0.3641, 0.7695], ["B", 0.7426, 0.1745, 0.2563], ["B", 0.9764, 0.5298, 0.038], ["O", 0.6919, 0.8504, 0.785], ["B", 0.5922, 0.9013, 0.0436], ["O", 0.0799, 0.4991, 0.0921], ["B", 0.3437, 0.1497, 0.3938], ["O", 0.32, 0.6784, 0.5522], ["O", 0.9286, 0.6606, 0.6284], ["O", 0.4896, 0.8762, 0.3662], ["La", 0.8457, 0.3582, 0.8433], ["O", 0.6621, 0.2386, 0.3207], ["O", 0.7797, 0.6625, 0.1807], ["La", 0.7567, 0.7086, 0.9672], ["O", 0.6138, 0.894, 0.5947], ["O", 0.6288, 0.5611, 0.9939], ["O", 0.1467, 0.1042, 0.1674], ["O", 0.8821, 0.4534, 0.0409], ["La", 0.0643, 0.7171, 0.7942], ["O", 0.9924, 0.7184, 0.2873], ["O", 0.2869, 0.6846, 0.9499], ["B", 0.3813, 0.4027, 0.2295], ["O", 0.7867, 0.1435, 0.8077], ["O", 0.4424, 0.348, 0.6856], ["La", 0.3638, 0.8796, 0.8856], ["O", 0.726, 0.0566, 0.2378], ["O", 0.2032, 0.5586, 0.802], ["O", 0.4803, 0.3993, 0.1559], ["La", 0.5599, 0.5294, 0.7606], ["O", 0.1148, 0.8606, 0.9441], ["O", 0.1776, 0.1315, 0.9605], ["La", 0.5739, 0.1849, 0.7536], ["O", 0.1532, 0.6078, 0.4454]]}, "structure_after_r2scan": {"lattice_angstrom": [[11.56, -0.128, -0.307], [-0.128, 11.445, 0.248], [-0.307, 0.248, 10.606]], "sites_fractional": [["B", 0.9176, 0.0334, 0.4479], ["O", 0.072, 0.4143, 0.3389], ["O", 0.7773, 0.5481, 0.8012], ["La", 0.5613, 0.3934, 0.4534], ["B", 0.793, 0.6099, 0.6904], ["La", 0.4834, 0.1975, 0.0746], ["La", 0.6104, 0.028, 0.3621], ["La", 0.9517, 0.5309, 0.4487], ["O", 0.5283, 0.79, 0.0365], ["O", 0.0279, 0.3201, 0.816], ["O", 0.9957, 0.9113, 0.697], ["La", 0.1427, 0.9868, 0.5504], ["O", 0.987, 0.1261, 0.4782], ["La", 0.7499, 0.0483, 0.9732], ["O", 0.1716, 0.1331, 0.7052], ["La", 0.2495, 0.4244, 0.4726], ["La", 0.1464, 0.6369, 0.2006], ["O", 0.9635, 0.9283, 0.4202], ["B", 0.0263, 0.3708, 0.6955], ["La", 0.0025, 0.0936, 0.8364], ["O", 0.2781, 0.0809, 0.4211], ["O", 0.0994, 0.851, 0.1464], ["La", 0.2305, 0.3866, 0.8741], ["O", 0.1261, 0.4077, 0.6426], ["La", 0.3059, 0.9262, 0.2625], ["B", 0.3306, 0.7633, 0.6744], ["O", 0.1874, 0.8268, 0.4241], ["O", 0.3131, 0.4737, 0.2458], ["La", 0.821, 0.8409, 0.5895], ["B", 0.6406, 0.9069, 0.743], ["B", 0.2267, 0.1031, 0.0384], ["O", 0.9191, 0.3866, 0.6348], ["La", 0.4543, 0.6182, 0.1387], ["O", 0.3257, 0.04, 0.0578], ["B", 0.6918, 0.6777, 0.3029], ["B", 0.2193, 0.7206, 0.4707], ["O", 0.3108, 0.3198, 0.0961], ["B", 0.2539, 0.1254, 0.7993], ["O", 0.7171, 0.8602, 0.0849], ["O", 0.56, 0.9882, 0.0977], ["B", 0.2837, 0.6233, 0.9014], ["O", 0.5914, 0.6125, 0.3298], ["O", 0.9466, 0.9299, 0.0087], ["O", 0.6133, 0.1866, 0.5033], ["O", 0.3757, 0.2676, 0.4402], ["La", 0.7195, 0.4251, 0.1832], ["La", 0.8134, 0.2367, 0.5269], ["O", 0.8014, 0.0319, 0.4716], ["O", 0.969, 0.6424, 0.9896], ["O", 0.8585, 0.255, 0.2589], ["O", 0.448, 0.5102, 0.5548], ["O", 0.6316, 0.2144, 0.9221], ["La", 0.524, 0.7249, 0.5058], ["O", 0.5762, 0.9776, 0.8126], ["O", 0.4327, 0.7422, 0.7403], ["La", 0.8973, 0.8431, 0.2283], ["B", 0.0638, 0.9058, 0.0338], ["O", 0.2493, 0.8389, 0.7111], ["O", 0.3692, 0.5444, 0.9374], ["O", 0.7636, 0.4253, 0.4014], ["O", 0.6976, 0.6474, 0.6187], ["O", 0.4315, 0.1286, 0.2904], ["O", 0.7267, 0.7725, 0.3728], ["O", 0.3269, 0.7254, 0.2388], ["O", 0.36, 0.0817, 0.7939], ["O", 0.9001, 0.1956, 0.9952], ["La", 0.0331, 0.285, 0.1616], ["O", 0.6364, 0.3612, 0.6797], ["B", 0.7794, 0.1711, 0.2215], ["B", 0.9772, 0.5245, 0.0224], ["O", 0.7349, 0.8498, 0.8034], ["B", 0.6, 0.879, 0.0793], ["O", 0.0844, 0.474, 0.0432], ["B", 0.3615, 0.1613, 0.3846], ["O", 0.3155, 0.7127, 0.5583], ["O", 0.9034, 0.652, 0.6578], ["O", 0.4776, 0.8838, 0.3768], ["La", 0.8079, 0.3375, 0.8455], ["O", 0.6649, 0.2094, 0.2044], ["O", 0.7507, 0.6452, 0.2016], ["La", 0.7494, 0.6796, 0.9701], ["O", 0.6224, 0.8998, 0.6134], ["O", 0.6196, 0.5311, 0.9997], ["O", 0.1452, 0.1166, 0.1199], ["O", 0.8791, 0.4568, 0.0471], ["La", 0.0742, 0.7524, 0.8184], ["O", 0.9752, 0.6685, 0.2924], ["O", 0.2682, 0.7193, 0.97], ["B", 0.3666, 0.3894, 0.1827], ["O", 0.8195, 0.1527, 0.7438], ["O", 0.4072, 0.3342, 0.7992], ["La", 0.3832, 0.8948, 0.8993], ["O", 0.7995, 0.0557, 0.2109], ["O", 0.2061, 0.5943, 0.8048], ["O", 0.4889, 0.3874, 0.1968], ["La", 0.524, 0.4992, 0.7783], ["O", 0.135, 0.9263, 0.9343], ["O", 0.2134, 0.1639, 0.9164], ["La", 0.5361, 0.1816, 0.7167], ["O", 0.1685, 0.617, 0.4412]]}, "run_times": ["r²SCAN and HSE06 on the channel's crystal in our DFT code (4 atoms): 11 s on 16 vCPUs (Intel Xeon).", "melt, quench and vibrations of the glass with PET-MAD, 6 runs (100 atoms): 2,052 to 2,520 s each on 4 vCPUs (AMD EPYC).", "r²SCAN relaxation of the glass in our DFT code, 6 runs (100 atoms): 241 to 827 s each on 16 vCPUs (AMD EPYC).", "levels of the glass in our DFT code, once with HSE06 and twice with dielectric-dependent PBE0, 6 runs (100 atoms): 228 to 467 s each on 16 vCPUs (AMD EPYC).", "melt and quench of the insulator on the channel with PET-MAD, 10 runs (282 atoms): 700 to 1,609 s each on 16 vCPUs (AMD EPYC, Intel Xeon).", "r²SCAN relaxation of the stack in our DFT code, 10 runs (372 atoms): 352 to 2,096 s each on 16 vCPUs (AMD EPYC, Intel Xeon)."]}